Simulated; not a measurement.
{"formula": "ZrSe2", "space_group": "P-6m2", "property": "orbital make-up of the electronic states", "method": {"name": "r²SCAN+rVV10, with Löwdin's projections of the states", "program": "our DFT code", "known_error": "In our tests on 61 crystals, our DFT code and VASP agreed within 0.05 eV on a centre and 1 point on a share nine times in ten, but another choice of orbitals often changes a share by 10 to 60% of itself, and typically moves a centre by 0.1 eV, or by 0.3 for an early metal's d and 0.7 for a metal's p."}, "notes": ["Our DFT code projects the states on free atoms' orbitals, made orthogonal by Löwdin's method, and our own script averages over energy, so counts and shares are approximate.", "A shell's centre is the mean energy of the middle 80% of its filled states, over all its element's atoms, and its marks are the means around their 10% and 90% points. Its count includes its share of the bonds, so a formally empty shell has one too.", "Energies are from the valence-band top, and states are counted down to −17 eV. A shell may have gaps between its marks, so its centre is a mean and needn't be a level. Weight in a distant band can pull a mark far out, and the centre too.", "The shares of the highest filled and the lowest empty state are means over any states that are degenerate with them. Those within 0.3 eV can differ, since a flatter band nearby can outweigh that state.", "The rest of the states lies in shells that aren't named, such as most elements' outer s, or in no orbital, as between the atoms. Most metals' empty p shells aren't projected on, so their neighbours' counts and shares take in part of that weight.", "These states are calculated without spin–orbit coupling, which would split Se 4p."], "caution": "The crystal's structure or ground state is in some doubt; see the notes after the results.", "values": {"filled_shells": {"Zr 4d": {"electrons_per_atom": 2.7, "centre_eV": null, "lower_mark_eV": null, "upper_mark_eV": -1.5}, "Se 4p": {"electrons_per_atom": 4.5, "centre_eV": -2.56, "lower_mark_eV": -4.2, "upper_mark_eV": -1.0}}, "shares_within_0.3_eV_of_the_valence_band_top_percent": {"Se 4p": 93, "Zr 4d": 5, "the rest": 2}, "shares_within_0.3_eV_of_the_conduction_band_bottom_percent": {"Zr 4d": 80, "Se 4p": 14, "the rest": 6}, "shares_of_the_highest_filled_state_percent": {"Se 4p": 98, "the rest": 2}, "shares_of_the_lowest_empty_state_percent": {"Zr 4d": 75, "Se 4p": 15, "the rest": 10}}, "structure": {"cell": {"a": 3.738, "c": 25.661}, "sites": [["Zr", "1a", 0, 0, 0], ["Zr", "1d", "1/3", "2/3", 0.5], ["Zr", "2i", "2/3", "1/3", 0.2518], ["Se", "2g", 0, 0, 0.1898], ["Se", "2g", 0, 0, 0.4352], ["Se", "2h", "1/3", "2/3", 0.3138], ["Se", "2i", "2/3", "1/3", 0.0648]], "relaxed_in": "r²SCAN+rVV10", "starting_structure": "a calculated one from the Open Quantum Materials Database"}, "ground_state": {"method": "r²SCAN+rVV10", "program": "our DFT code", "energy_above_hull_meV_per_atom": 92, "magnetic_order": "none"}, "notes_on_the_results": {"notes": ["Part of Zr 4d lies far down, among the s bands, which pull its lower mark down to −9.0 eV, and can pull its centre too, which comes out at −3.10 eV, so neither is given as a value.", "The remaining notes are on the crystal's structure and ground state.", "The crystal's relaxation began in space group Amm2 with 12 atoms in the primitive cell, and ended within 0.03 Å of the higher symmetry of space group P-6m2.", "The crystal lies 92 meV per atom above another structure of this formula, one from the Materials Project in space group P-3m1.", "In r²SCAN+rVV10, a gap as narrow as this crystal's is often half the real one, or less."]}, "run_times": {"this_property": ["Our DFT code, r²SCAN+rVV10 single point with density of states (12 atoms, 243 k-points, 867-point k-mesh for the density of states): 73 s on 16 vCPUs (AMD EPYC)."]}}